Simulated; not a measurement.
{"formula": "K3Ag2PuBr9", "space_group": "C2/m", "property": "relaxed structure and formation energy", "method": {"name": "r²SCAN+U (U = 1 eV on Pu)", "program": "dft", "known_error": "On 18 oxides and halides of Np and Pu in our tests, each left out of the fit of its elements' energies, it missed measured formation enthalpies by 0.04 eV per atom on average, but, partly against estimated enthalpies, it put some halides 0.05 to 0.27 too low."}, "notes": ["A learned potential took the relaxation's first steps, and DFT finished it. No distortion of lower symmetry was looked for, except any that an order of spins or orbitals brings, so the crystal may be unstable against one.", "The values with spin–orbit coupling rest on a further run, with no atom moved and the spins started along c. All the others leave it out.", "The hull is built from a list of measured and predicted phases of these elements, in the same method. Most of those were relaxed by a learned potential and then loosely by DFT, which in a few left the potential's cell as it was.", "The energies of the metals with a U, and of O₂, F₂ and Cl₂, each have a shift that is fitted to measured formation enthalpies.", "The density takes Pu's mass number as 244.", "The states at the Fermi level are averaged over about 0.1 eV.", "A label such as K1 counts that element's sites, in the structure's order.", "The formation energy is relative to bcc K, fcc Ag, Pu's fitted energy and solid Br₂.", "Our list of phases has no other structure of this formula, so none was compared.", "The moments on plutonium are the spins alone, without the orbital moment, which opposes the spin and is usually as large or larger. The real moments on plutonium, and their order, may be quite different, or they may vanish. With five 5f electrons plutonium's real moment is about 1 μB at most, and with six it is zero, so a larger spin here doesn't mean a larger real moment.", "Plutonium has no stable isotope, so this crystal is radioactive.", "The formation energy isn't corrected for spin–orbit coupling.", "r²SCAN+U can choose the wrong magnetic order, or give one to a crystal that really has none."], "caution": "Some of these results are doubtful; see the notes after them.", "values": {"formation_energy_eV_per_atom": -1.437, "energy_above_hull_meV_per_atom": 53, "band_gap_eV": 0.0, "states_at_fermi_level_per_eV_per_atom": 0.39, "unenhanced_sommerfeld_coefficient_mJ_per_K2_per_mol_of_atoms": 0.92, "density_g_per_cm3": 4.29, "volume_Å3_per_atom": 33.44, "magnetic_order": "ferromagnetic", "kind_of_order_is_decided_in_this_method": true, "net_moment_μB_per_formula_unit": 4.0, "band_gap_with_spin_orbit_eV": 0.0, "states_at_fermi_level_with_spin_orbit_per_eV_per_atom": 0.39, "dimensions_of_bonding": 3, "is_polar": false, "nearest_neighbours_Å": {"Ag–Br": 2.67, "Pu–Br": 2.8, "K–Br": 3.37}, "neighbours": {"K1": "10 Br (4 at 3.53, 4 at 3.80 and 2 at 4.02 Å)", "K2": "6 Br at 3.37 to 3.54 Å [2 more Br at 4.18 Å]", "Ag": "6 Br at 2.67 to 3.00 Å [AgBr₆ octahedron, uneven bonds, angles 79 to 108°]", "Pu": "6 Br (4 at 2.80 and 2 at 2.85 Å) [PuBr₆ octahedron, angles 87 to 93°]", "Br1 and Br2": "2 Ag at 2.67 to 2.79 Å (180° apart) and 4 K (2 at 3.37 to 3.43 and 2 at 3.80 to 4.02 Å)", "Br3": "1 Ag at 2.77 Å, 1 Pu at 2.85 Å and 1 K at 3.54 Å", "Br4": "1 Pu at 2.80 Å, 1 Ag at 3.00 Å and 2 K at 3.47 and 3.53 Å"}, "lowest_mixture_of_other_formulas": [{"formula": "K2PuBr5", "space_group": "Pnma", "share_of_atoms": 0.533, "formation_energy_eV_per_atom": -2.038, "structure_is_by_analogy": true}, {"formula": "KAgBr3", "space_group": "Pnma", "share_of_atoms": 0.333, "formation_energy_eV_per_atom": -1.028, "structure_is_from": "Alexandria"}, {"formula": "AgBr", "space_group": "Fm-3m", "share_of_atoms": 0.133, "formation_energy_eV_per_atom": -0.456, "structure_is_from": "the Materials Project"}], "energy_above_that_mixture_meV_per_atom": 53}, "structure": {"cell": {"a": 12.881, "b": 8.035, "c": 9.702, "beta": 92.39}, "sites": [["K", "2a", 0, 0, 0], ["K", "4i", 0.3302, 0, 0.2627], ["Ag", "4i", 0.3286, 0, 0.8349], ["Pu", "2c", 0, 0, 0.5], ["Br", "2b", 0, 0.5, 0], ["Br", "4e", 0.25, 0.25, 0], ["Br", "4i", 0.2141, 0, 0.5868], ["Br", "8j", 0.0445, 0.2395, 0.3012]], "relaxed_in": "r²SCAN+U (U = 1 eV on Pu)", "before_relaxation": {"source": "a calculated one from the Alexandria database", "space_group": "P-3m1", "cell": {"a": 7.914, "c": 9.841}, "sites": [["K", "1a", 0, 0, 0], ["K", "2d", "1/3", "2/3", 0.2526], ["Ag", "2d", "1/3", "2/3", 0.8424], ["Pu", "1b", 0, 0, 0.5], ["Br", "3e", 0.5, 0, 0], ["Br", "6i", 0.164, 0.836, 0.667]]}}, "notes_on_the_results": {"notes": ["The crystal's relaxation moved far from the starting structure.", "The crystal's relaxation began in space group P-3m1 with 15 atoms in the primitive cell, and didn't keep that symmetry.", "Through its 6 Br, Ag shares corners with 3 Ag (Ag–Br–Ag 180°) and 3 Pu. Through its 6 Br, Pu shares corners with 6 Ag. That count leaves out K.", "Occupations of the f shells' natural orbitals, out of 1 for each spin, with U = 1 eV on Pu: Pu, majority 0.99 × 4, 0.65, 0.14, 0.12 and minority 0.07, 0.06, 0.05, 0.02 × 3, 0.00. These 5f orbitals are found without spin–orbit coupling, which would mix them, so the real states are combinations of them.", "The electrons with a U may settle in several states, and this is the lowest that a search found in this cell. The orbitals with a U have less symmetry than the starting structure, and the atoms were free to follow. An order of f orbitals can distort a crystal far more here than it really does.", "Its Fermi level lies about 0.3 eV below a gap of about 0.7 eV, with 1 hole between them for every 15 atoms.", "The crystal comes out as a metal with its U, which suits insulators: a U favours moments, and an order of charges or orbitals that would open a gap can be missed."]}, "run_times": {"relaxation_and_ground_state": ["The learned potential PET-OMat, first guess at the structure, which DFT may not use (15 atoms): 12 s on 4 vCPUs (AMD EPYC).", "r²SCAN+U single point, 8 runs (15 atoms, spin-polarised): from 81 s (16 k-points, light settings) to 3.5 min (18 k-points) on 4 vCPUs (Intel Xeon), summing to 17 min.", "r²SCAN+U single point, 20 runs (spin-polarised): from 31 s (15 atoms, 64 k-points, light settings) to 23 min (30 atoms, 128 k-points) on 16 vCPUs, summing to 65 min.", "r²SCAN+U single point (60 atoms, 64 k-points, spin-polarised): 47 min on 32 vCPUs (Intel Xeon).", "r²SCAN+U search for the lowest filling of the orbitals, 3 runs (15 atoms, 9 k-points, spin-polarised, light settings): 76 s to 12 min each on 4 vCPUs (Intel Xeon), summing to 17 min.", "r²SCAN+U relaxation, with its SCF unconverged (15 atoms, 100 k-points, spin-polarised, 3 steps): 7.9 min on 16 vCPUs (Intel Xeon).", "r²SCAN+U relaxation, 3 runs (15 atoms, spin-polarised): from 6.5 min (75 k-points, 9 steps) to 94 min (100 k-points, 26 steps) on 16 vCPUs (Intel Xeon), summing to 1.8 h.", "r²SCAN+U single point with band energies, 3 runs (15 atoms, 256 k-points, spin-polarised): from 3.0 min (bands at 15 k-points) to 3.7 min (bands at 154 k-points) on 16 vCPUs (Intel Xeon), summing to 10 min.", "r²SCAN+U single point with density of states (15 atoms, 48 k-points, 384-point k-mesh for the density of states, spin-polarised): 85 s on 16 vCPUs (Intel Xeon).", "r²SCAN+U+SOC single point with density of states (15 atoms, 48 k-points, 384-point k-mesh for the density of states): 11 min on 16 vCPUs (Intel Xeon).", "Together these used 82 vCPU-hours."]}}